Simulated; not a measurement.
{"formula": "Cs2NiF5", "space_group": "P4/mmm", "property": "altermagnetism and spin splitting", "method": {"name": "r²SCAN+U (U = 2.4 eV on Ni)", "program": "dft", "known_error": "Its classing of a given order agreed with a second analysis for all 137 antiferromagnets in our tests, so it is as sure as the calculated order and structure."}, "notes": ["The remaining notes are on the crystal's structure and ground state.", "In our tests on five chlorides and bromides, the gap in r²SCAN with a U was up to 1.5 eV too narrow. We have tested no fluoride, whose gap may be several eV too narrow.", "r²SCAN+U can choose the wrong magnetic order, or give one to a crystal that really has none."], "values": {"is_altermagnet": false, "largest_spin_moment_within_a_sphere_μB": 0.91}, "structure": {"cell": {"a": 6.375, "c": 4.108}, "sites": [["Cs", "2e", 0, 0.5, 0.5], ["Ni", "1a", 0, 0, 0], ["F", "1b", 0, 0, 0.5], ["F", "4j", 0.2015, 0.2015, 0]], "relaxed_in": "r²SCAN+U (U = 2.4 eV on Ni)", "starting_structure": "a calculated one, made by putting other elements into a structure from the Materials Project or the Crystallography Open Database and relaxing it with the learned potential PET-OMat"}, "ground_state": {"method": "r²SCAN+U", "program": "dft", "energy_above_hull_meV_per_atom": 0, "magnetic_order": "antiferromagnetic"}, "notes_on_the_results": {"notes": ["In the calculated order, spins are opposed in all of the Ni–Ni pairs at 4.11 Å. The real crystal's pattern can be another.", "It isn't an altermagnet, since a translation takes one spin's atoms to the other's, which makes the two spins' bands the same at every k-point. None of the orders that were searched is one."]}}